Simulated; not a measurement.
{"formula": "Tl2HfF6", "space_group": "P-3m1", "property": "electric field gradients and quadrupole couplings", "method": {"name": "r²SCAN", "program": "dft", "known_error": "In our tests on 74 crystals, 83 quadrupole couplings of various elements lay typically 10% from the measured ones, and within 25% four times in five, though small ones can be far off."}, "notes": ["The gradients are for atoms at rest. Vzz is the tensor's principal value of largest size. A coupling is the size of eQVzz/h, for the isotope's tabulated quadrupole moment Q (Stone, IAEA, INDC(NDS)-0833, 2021).", "Spin–orbit coupling is left out, which can move the gradients at and beside Tl and Hf. In our tests it moved some heavy elements' by next to nothing, and Bi's in Bi₂Se₃ by over half.", "We haven't compared a gradient at Tl with measurement, so the known error doesn't cover it.", "The remaining notes are on the crystal's structure and ground state.", "The gap of a halide in r²SCAN is typically 25 to 35% too narrow, by our tests.", "With spin–orbit coupling a gap in r²SCAN is usually too narrow, so it needn't be nearer the real one than the gap without."], "caution": "The crystal's structure or ground state is in some doubt; see the notes after the results.", "values": {"sites": {"Tl": {"Vzz_1e21_V_per_m2": -2.18, "asymmetry": 0.0}, "Hf": {"Vzz_1e21_V_per_m2": 6.75, "asymmetry": 0.0, "Vzz_axis": "along c", "isotope": "177Hf", "quadrupole_coupling_size_MHz": 550, "highest_NQR_line_MHz": 118}, "F": {"Vzz_1e21_V_per_m2": 3.13, "asymmetry": 0.49}}}, "structure": {"cell": {"a": 6.101, "c": 4.807}, "sites": [["Tl", "2d", "1/3", "2/3", 0.3332], ["Hf", "1a", 0, 0, 0], ["F", "6i", 0.1575, 0.8425, 0.7674]], "relaxed_in": "r²SCAN", "starting_structure": "a calculated one, made by putting other elements into a structure from the Materials Project or the Crystallography Open Database and relaxing it with the learned potential PET-OMat"}, "ground_state": {"method": "r²SCAN", "program": "dft", "energy_above_hull_meV_per_atom": 10, "magnetic_order": "none"}, "notes_on_the_results": {"notes": ["The remaining notes are on the crystal's structure and ground state.", "The crystal lies 10 meV per atom above another structure of this formula, one built by analogy with a form of K₂HfF₆, in space group C2/c."]}, "run_times": {"this_property": ["r²SCAN single point with electric field gradients (9 atoms, 252 k-points): 13 s on 4 vCPUs (Intel Xeon)."]}}